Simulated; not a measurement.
{"formula": "Bi2ZnB2O7", "space_group": "Pba2", "property": "the gap and the moments in HISS, a hybrid with two range separations", "method": {"name": "a middle-range hybrid, starting from the crystal as relaxed in r²SCAN", "program": "dft", "run_in": "HISS", "in_general": "HISS has exact exchange only at middle range (Lucero et al., 2012). Spin–orbit coupling and zero-point motion are left out. Allowing for those, in our tests it usually beat HSE06 in main-group semiconductors above 1.5 eV (tetrahedral ones mostly within 0.3), copper and silver halides, and wide-gap ionic crystals, though there it stays too narrow. Narrower gaps were too wide, and transition-metal oxides' by up to 3 eV. The DFT code gives the levels and the moments, and our own scripts find the band edges among them.", "caveats": ["Spin–orbit coupling, which is left out, may narrow this gap. In our tests on 266 insulators with bismuth, pooled over methods from PBE and r²SCAN to hybrids and G₀W₀, it took 0.45 eV off the gap in the median, and up to 1.7.", "The authors of HISS fitted its three parameters partly to the band gaps of a small set of solids, and this crystal may have been among them."]}, "notes": ["The DFT code calculated the crystal as relaxed in r²SCAN, with no atom moved, in HISS, which has exact exchange only at middle range, on PBE: at most 36%, where two electrons are 0.8 Å apart, and none where they meet or are far apart."], "values": {"band_gap_by_HISS_in_eV": 4.26, "excess_of_the_least_direct_gap_over_the_band_gap_by_HISS_in_eV": 0.26}, "structure": {"cell": {"a": 10.831, "b": 11.009, "c": 4.903}, "sites": [["Bi", "4c", 0.0155, 0.1873, 0.0023], ["Bi", "4c", 0.1801, 0.5326, 0], ["Zn", "4c", 0.2411, 0.2597, 0.5111], ["B", "4c", 0.015, 0.6271, 0.4575], ["B", "4c", 0.1159, 0.9802, 0.4974], ["O", "2a", 0, 0, 0.622], ["O", "2b", 0, 0.5, 0.3675], ["O", "4c", 0.0212, 0.6411, 0.7533], ["O", "4c", 0.0861, 0.2981, 0.3336], ["O", "4c", 0.1306, 0.672, 0.3158], ["O", "4c", 0.1346, 0.0234, 0.2424], ["O", "4c", 0.198, 0.9158, 0.6453], ["O", "4c", 0.2, 0.175, 0.8443]], "relaxed_in": "r²SCAN", "starting_structure": "a measured one from the Crystallography Open Database"}, "notes_on_the_results": {"notes": ["Band gap (HISS): 4.26 eV, indirect, from Γ to the zone-boundary point k = (0, 0, 0.5). The least direct gap is 4.52 eV, at the zone-boundary point k = (0, 0, 0.5). Spin–orbit coupling, which is left out, may narrow this gap. In our tests on 266 insulators with bismuth, pooled over methods from PBE and r²SCAN to hybrids and G₀W₀, it took 0.45 eV off the gap in the median, and up to 1.7. r²SCAN's own gap is 2.96 eV, and its least direct gap is 3.15 eV. Here k is in the reciprocal axes of the conventional cell."]}, "run_times": {"this_calculation": ["HISS single point with band energies (48 atoms, 20 k-points, bands at 6 k-points): 7.6 min on 32 vCPUs (Intel Xeon)."]}}